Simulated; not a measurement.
{"formula": "NaYSiO4", "space_group": "Pnma", "property": "phonon spectrum", "method": {"name": "harmonic phonons by finite displacements in r²SCAN", "program": "The DFT code for the forces and phonopy 4.13 for the interpolation, with our own scripts for the force constants and sums", "known_error": "In our tests of r²SCAN on insulators without moments, the highest optical frequency at Γ, without any longitudinal shift, was typically 1.3% from the measured one (91 crystals) and the entropy at 298 K 1.2% (62), with nine in ten within about 6 and 4%, but one soft polar mode was 30% too low."}, "notes": ["The force constants are from frozen waves at 8 distinct wavevectors, on a superlattice that is at least 10 Å across.", "The LO–TO splitting is from Born charges and ε∞ found by perturbation theory with r²SCAN.", "The optical frequencies at Γ are without the shift of the longitudinal modes.", "The sums over the modes are given whether or not the crystal survives to each temperature, and leave out anharmonicity and thermal expansion.", "An instability between the calculated wavevectors could be missed, as could a weak one to a uniform strain.", "The Debye temperature is that of a Debye spectrum with the same mean frequency, and can lie far from the usual one, which rests on the sound waves.", "The dispersion's lines are in the reciprocal axes of the conventional cell, and run from Γ up to the wave that doubles the primitive cell. A point with * is interpolated, which is least sure for the lowest branches, and can make a real mode imaginary. At ζ = 0 the longitudinal modes have their shift for that direction.", "Wavevectors q are in the reciprocal axes of the conventional cell.", "The remaining notes are on the crystal's structure and ground state.", "The gap in r²SCAN is typically 20 to 30% too narrow, by our tests."], "caution": "The crystal's structure or ground state is in some doubt; see the notes after the results.", "values": {"has_imaginary_modes": false, "highest_frequency_cm-1": 1060, "optical_frequencies_at_gamma_cm-1": [88, 94, 107, 133, 147, 149, 150, 150, 158, 162, 166, 177, 178, 180, 181, 184, 186, 188, 190, 198, 205, 216, 222, 225, 226, 231, 237, 237, 247, 263, 269, 269, 274, 281, 293, 296, 298, 306, 314, 316, 319, 323, 328, 329, 339, 390, 397, 401, 408, 415, 430, 450, 459, 465, 467, 516, 519, 520, 528, 530, 553, 570, 571, 603, 625, 800, 805, 811, 818, 833, 834, 839, 851, 899, 901, 918, 937, 952, 966, 978, 1035], "highest_longitudinal_frequency_at_gamma_cm-1": 1060, "frequencies_at_zone_boundary_cm-1": {"q = (1/2, 0, 0)": [55, 55, 57, 57, 103, 103, 123, 123, 146, 146, 155, 155, 169, 169, 169, 169, 184, 184, 191, 191, 198, 198, 199, 199, 210, 210, 225, 225, 237, 237, 249, 249, 269, 269, 271, 271, 286, 286, 302, 302, 302, 302, 314, 314, 332, 332, 375, 375, 393, 393, 406, 406, 421, 421, 463, 463, 466, 466, 520, 520, 521, 521, 544, 544, 571, 571, 625, 625, 802, 802, 815, 815, 834, 834, 846, 846, 900, 900, 942, 942, 970, 970, 1035, 1035], "q = (0, 1/2, 0)": [93, 93, 94, 94, 116, 116, 129, 129, 137, 137, 150, 150, 172, 172, 173, 173, 177, 177, 183, 183, 208, 208, 215, 215, 219, 219, 238, 238, 244, 244, 251, 251, 272, 272, 277, 277, 287, 287, 289, 289, 297, 297, 306, 306, 317, 317, 335, 335, 410, 410, 419, 419, 433, 433, 434, 434, 490, 490, 516, 516, 531, 531, 534, 534, 587, 587, 593, 593, 823, 823, 825, 825, 839, 839, 871, 871, 915, 915, 918, 918, 959, 959, 996, 996], "q = (1/2, 1/2, 0)": [99, 99, 99, 99, 106, 106, 106, 106, 159, 159, 159, 159, 170, 170, 170, 170, 184, 184, 184, 184, 206, 206, 206, 206, 224, 224, 224, 224, 248, 248, 248, 248, 269, 269, 269, 269, 286, 286, 286, 286, 311, 311, 311, 311, 328, 328, 328, 328, 414, 414, 414, 414, 435, 435, 435, 435, 501, 501, 501, 501, 533, 533, 533, 533, 590, 590, 590, 590, 824, 824, 824, 824, 850, 850, 850, 850, 918, 918, 918, 918, 982, 982, 982, 982], "q = (1/2, 0, 1/2)": [103, 103, 108, 108, 108, 108, 115, 115, 121, 121, 154, 154, 168, 168, 172, 172, 175, 175, 187, 187, 195, 195, 207, 207, 208, 208, 230, 230, 238, 238, 240, 240, 260, 260, 262, 262, 273, 273, 288, 288, 308, 308, 316, 316, 323, 323, 331, 331, 396, 396, 417, 417, 455, 455, 466, 466, 472, 472, 515, 515, 519, 519, 530, 530, 580, 580, 607, 607, 805, 805, 810, 810, 832, 832, 842, 842, 912, 912, 924, 924, 992, 992, 1023, 1023], "q = (0, 0, 1/2)": [104, 104, 106, 106, 110, 110, 127, 127, 128, 128, 141, 141, 161, 161, 171, 171, 180, 180, 186, 186, 203, 203, 207, 207, 207, 207, 217, 217, 239, 239, 243, 243, 260, 260, 261, 261, 273, 273, 291, 291, 315, 315, 316, 316, 324, 324, 330, 330, 396, 396, 417, 417, 446, 446, 466, 466, 478, 478, 515, 515, 519, 519, 530, 530, 580, 580, 608, 608, 805, 805, 810, 810, 832, 832, 842, 842, 901, 901, 940, 940, 987, 987, 1023, 1023], "q = (1/2, 1/2, 1/2)": [107, 107, 107, 107, 130, 130, 130, 130, 148, 148, 148, 148, 175, 175, 175, 175, 183, 183, 183, 183, 201, 201, 201, 201, 217, 217, 217, 217, 237, 237, 237, 237, 264, 264, 264, 264, 280, 280, 280, 280, 305, 305, 305, 305, 323, 323, 323, 323, 415, 415, 415, 415, 456, 456, 456, 456, 499, 499, 499, 499, 525, 525, 525, 525, 583, 583, 583, 583, 820, 820, 820, 820, 843, 843, 843, 843, 915, 915, 915, 915, 1004, 1004, 1004, 1004], "q = (0, 1/2, 1/2)": [111, 111, 114, 114, 129, 129, 146, 146, 147, 147, 149, 149, 156, 156, 162, 162, 183, 183, 196, 196, 199, 199, 201, 201, 210, 210, 221, 221, 233, 233, 241, 241, 257, 257, 267, 267, 278, 278, 285, 285, 301, 301, 309, 309, 324, 324, 326, 326, 414, 414, 416, 416, 455, 455, 459, 459, 488, 488, 505, 505, 525, 525, 528, 528, 579, 579, 586, 586, 817, 817, 828, 828, 833, 833, 847, 847, 899, 899, 936, 936, 986, 986, 1015, 1015]}, "dispersion_cm-1": {"(ζ, 0, 0)": {"ζ = 0": [0, 0, 0, 88, 94, 107, 133, 148, 149, 150, 150, 158, 162, 166, 178, 179, 180, 181, 184, 186, 188, 199, 199, 205, 216, 222, 225, 226, 231, 237, 237, 248, 263, 269, 269, 274, 285, 296, 299, 305, 306, 314, 316, 319, 323, 328, 339, 390, 397, 399, 401, 408, 415, 430, 450, 465, 467, 475, 516, 519, 520, 530, 530, 553, 570, 571, 625, 625, 800, 805, 811, 818, 833, 839, 839, 851, 899, 901, 937, 952, 955, 978, 1035, 1035], "ζ = 1/4*": [29, 30, 51, 77, 84, 114, 130, 144, 147, 148, 151, 156, 160, 166, 170, 174, 180, 187, 189, 192, 193, 194, 199, 204, 211, 219, 223, 228, 231, 238, 243, 248, 264, 270, 270, 272, 285, 297, 298, 300, 304, 309, 313, 314, 326, 337, 351, 391, 392, 396, 403, 407, 417, 426, 455, 466, 467, 472, 518, 519, 520, 526, 536, 550, 570, 571, 625, 625, 800, 804, 813, 817, 833, 836, 842, 849, 899, 901, 938, 947, 962, 976, 1035, 1035], "ζ = 1/2": [55, 55, 57, 57, 103, 103, 123, 123, 146, 146, 155, 155, 169, 169, 169, 169, 184, 184, 191, 191, 198, 198, 199, 199, 210, 210, 225, 225, 237, 237, 249, 249, 269, 269, 271, 271, 286, 286, 302, 302, 302, 302, 314, 314, 332, 332, 375, 375, 393, 393, 406, 406, 421, 421, 463, 463, 466, 466, 520, 520, 521, 521, 544, 544, 571, 571, 625, 625, 802, 802, 815, 815, 834, 834, 846, 846, 900, 900, 942, 942, 970, 970, 1035, 1035]}, "(0, ζ, 0)": {"ζ = 0": [0, 0, 0, 88, 94, 107, 134, 147, 149, 150, 150, 158, 162, 166, 177, 178, 180, 184, 185, 186, 190, 199, 205, 208, 216, 222, 225, 226, 231, 237, 239, 247, 269, 269, 274, 275, 281, 293, 296, 299, 306, 314, 319, 323, 328, 329, 339, 348, 390, 397, 408, 415, 415, 430, 450, 459, 465, 516, 516, 519, 520, 528, 530, 553, 570, 571, 603, 625, 805, 811, 818, 833, 834, 839, 851, 899, 901, 911, 918, 937, 952, 966, 978, 1035], "ζ = 1/4*": [47, 50, 83, 102, 111, 113, 132, 132, 135, 144, 150, 150, 167, 170, 180, 181, 183, 184, 185, 186, 198, 200, 203, 211, 213, 217, 232, 234, 236, 238, 246, 250, 270, 271, 273, 278, 281, 289, 289, 303, 303, 308, 311, 313, 316, 330, 337, 343, 402, 406, 412, 413, 420, 430, 445, 452, 471, 509, 516, 518, 524, 529, 531, 546, 576, 577, 598, 613, 811, 818, 822, 835, 835, 845, 848, 892, 903, 913, 917, 933, 954, 964, 982, 1020], "ζ = 1/2": [93, 93, 94, 94, 116, 116, 129, 129, 137, 137, 150, 150, 172, 172, 173, 173, 177, 177, 183, 183, 208, 208, 215, 215, 219, 219, 238, 238, 244, 244, 251, 251, 272, 272, 277, 277, 287, 287, 289, 289, 297, 297, 306, 306, 317, 317, 335, 335, 410, 410, 419, 419, 433, 433, 434, 434, 490, 490, 516, 516, 531, 531, 534, 534, 587, 587, 593, 593, 823, 823, 825, 825, 839, 839, 871, 871, 915, 915, 918, 918, 959, 959, 996, 996]}, "(0, 0, ζ)": {"ζ = 0": [0, 0, 0, 88, 94, 107, 133, 147, 149, 150, 150, 158, 162, 166, 177, 178, 180, 181, 184, 186, 188, 190, 200, 205, 216, 222, 225, 226, 237, 237, 244, 247, 263, 269, 272, 274, 281, 293, 296, 306, 314, 316, 319, 321, 323, 329, 339, 365, 390, 397, 401, 408, 415, 430, 459, 465, 466, 467, 516, 519, 520, 528, 530, 553, 571, 603, 608, 625, 800, 805, 811, 818, 833, 834, 839, 851, 899, 901, 918, 952, 966, 978, 996, 1060], "ζ = 1/4*": [59, 60, 99, 101, 102, 105, 122, 134, 144, 144, 148, 152, 158, 158, 172, 174, 178, 183, 192, 193, 194, 194, 195, 212, 214, 215, 216, 224, 228, 234, 242, 256, 262, 265, 269, 269, 273, 287, 291, 302, 305, 314, 316, 320, 321, 330, 334, 350, 392, 398, 408, 413, 433, 438, 465, 467, 468, 474, 517, 518, 518, 522, 528, 540, 568, 595, 608, 620, 801, 807, 809, 815, 832, 833, 840, 846, 901, 902, 925, 954, 977, 989, 995, 1046], "ζ = 1/2": [104, 104, 106, 106, 110, 110, 127, 127, 128, 128, 141, 141, 161, 161, 171, 171, 180, 180, 186, 186, 203, 203, 207, 207, 207, 207, 217, 217, 239, 239, 243, 243, 260, 260, 261, 261, 273, 273, 291, 291, 315, 315, 316, 316, 324, 324, 330, 330, 396, 396, 417, 417, 446, 446, 466, 466, 478, 478, 515, 515, 519, 519, 530, 530, 580, 580, 608, 608, 805, 805, 810, 810, 832, 832, 842, 842, 901, 901, 940, 940, 987, 987, 1023, 1023]}}, "density_of_states": {"bin_width_cm-1": 100, "percent_of_modes": [3, 23, 22, 10, 11, 11, 1, 0, 10, 7, 2]}, "mean_frequency_cm-1": 410, "mean_frequency_by_element_cm-1": {"Na": 207, "Y": 195, "Si": 584, "O": 471}, "debye_temperature_of_the_mean_frequency_K": 787, "widest_gap_cm-1": 175, "branch_groups": [{"branches": 64, "range_cm-1": [0, 553], "kinetic_energy_percent": {"O": 53, "Na": 19, "Y": 19}}, {"branches": 4, "range_cm-1": [568, 625], "kinetic_energy_percent": {"O": 82, "Si": 16}}, {"branches": 16, "range_cm-1": [800, 1060], "kinetic_energy_percent": {"O": 67, "Si": 32}}], "zero_point_energy_meV_per_atom": 76.3, "vibrational_free_energy_meV_per_atom": {"50 K": 76, "100 K": 75, "200 K": 67, "298 K": 52, "600 K": -28, "1000 K": -188}, "vibrational_entropy_J_per_K_mol_atoms": {"50 K": 0.8, "100 K": 4.0, "200 K": 11.4, "298 K": 17.9, "600 K": 32.2, "1000 K": 44.1}, "isochoric_heat_capacity_J_per_K_mol_atoms": {"50 K": 2.2, "100 K": 7.4, "200 K": 14.2, "298 K": 18.0, "600 K": 22.5, "1000 K": 24.0}, "isochoric_specific_heat_at_298_K_J_per_g_K": 0.616, "mean_on_site_force_constant_N_per_m": {"Na": 64, "Y": 251, "Si": 727, "O": 272}, "rms_displacement_along_one_axis_at_298_K_Å": {"Na": 0.105, "Y": 0.067, "Si": 0.067, "O": 0.085}, "rms_displacement_along_one_axis_at_0_K_Å": {"Na": 0.063, "Y": 0.035, "Si": 0.041, "O": 0.057}, "rms_displacement_by_axis_at_298_K_Å": {"Na": {"a": 0.11, "b": 0.104, "c": 0.099}, "Y": {"a": 0.065, "b": 0.067, "c": 0.07}, "Si": {"a": 0.065, "b": 0.07, "c": 0.066}, "O": {"a": 0.084, "b": 0.088, "c": 0.083}}}, "structure": {"cell": {"a": 11.157, "b": 6.413, "c": 5.125}, "sites": [["Na", "4a", 0, 0, 0], ["Y", "4c", 0.2197, 0.25, 0.499], ["Si", "4c", 0.401, 0.25, 0.9367], ["O", "4c", 0.038, 0.25, 0.6698], ["O", "4c", 0.388, 0.25, 0.2498], ["O", "8d", 0.1704, 0.552, 0.2971]], "relaxed_in": "r²SCAN", "starting_structure": "a measured one from the Crystallography Open Database"}, "ground_state": {"method": "r²SCAN", "program": "dft", "energy_above_hull_meV_per_atom": 0, "magnetic_order": "none"}, "notes_on_the_results": {"notes": ["The zone's boundary is listed only where a wave doubles the cell. The softest mode there has 49% of its kinetic energy on Y, 28% on O, 12% on Si and 11% on Na, and moves the atoms mostly along b.", "The remaining notes are on the crystal's structure and ground state.", "The crystal's relaxation began in space group Pna2_1 with 28 atoms in the primitive cell, and ended within 0.03 Å of the higher symmetry of space group Pnma.", "Learned potentials relaxed some other structures of this formula and put them higher, and DFT didn't calculate them, so one may still be lower."]}, "run_times": {"this_property": ["r²SCAN single point (28 atoms, 32 k-points): 24 s on 4 vCPUs (AMD EPYC).", "r²SCAN single point, 112 runs: from 9 s (28 atoms, 32 k-points) to 20 s (56 atoms, 16 k-points) on 16 vCPUs (AMD EPYC), summing to 28 min.", "r²SCAN DFPT permittivity and Born charges with their ground state (28 atoms, 24 k-points, further k-points of its own for the field's response): 19 s on 16 vCPUs (AMD EPYC).", "phonopy, phonon spectrum and thermal properties from given force constants (28 atoms): 7 s on 4 vCPUs (AMD EPYC).", "phonopy, phonon density of states from given force constants (28 atoms): 3 s on 4 vCPUs (AMD EPYC).", "phonopy, phonon dispersion from given force constants (28 atoms): 2 s on 4 vCPUs (AMD EPYC).", "Together these used 7.6 vCPU-hours."]}}